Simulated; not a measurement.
{"series": "Al0.67Sc0.33N with 4 X on cation sites and 4 Ti on cation sites, in a cell of 48 formula units, stress-free", "what_changes": "the element X", "about": "These values are gathered from the members' own records, and the series may have further members that aren't given here. A pair of members is compared in the methods that have both. The methods disagree on it if two put it in opposite orders, each by more than any stated margin, and it's otherwise too close to tell if one is within that margin. Signs are counted likewise. A percentage is null where the mean size is within the margin. Agreement between methods doesn't show that they're right.", "quantities": [{"quantity": "the rock salt phase's energy over the wurtzite phase's, in meV per formula unit", "methods_and_checks": ["DFT, from structures that the learned potential PET-MAD proposed. Each semilocal functional has its own relaxations, and any other method is a single point on those of r²SCAN+rVV10. Rock salt's cations are always quasi-random. The nearest checks against measurements follow, for r²SCAN+rVV10. The dopant's share past which rock salt is lower than wurtzite, against where it first appears in films: 33% off on 4 values (mark 25%). This missed our marks. It's 49% against 35 to 40% in AlScN, 37% against 58% in ZnMgO, and 19% against 30% in AlCrN."], "members": [{"member": "Mg", "note": "The wurtzite phase isn't kept in LDA.", "r²SCAN+rVV10": 0.4, "r²SCAN": 46.4, "PBEsol": -58.9, "HSE06": 18.0}, {"member": "Ca", "r²SCAN+rVV10": 49.2, "r²SCAN": 94.3, "PBEsol": -11.1, "LDA": -38.6, "HSE06": 71.8}, {"member": "Zn", "r²SCAN+rVV10": 51.4, "r²SCAN": 98.8, "PBEsol": -8.0, "LDA": -33.4, "HSE06": 71.0}], "agreement": {"margin": 2.0, "all methods": {"on_each_member's_sign": {"agree": 0, "disagree": 3}, "on_each_pair's_order": {"agree": 2, "disagree": 0, "too_close_to_tell": 1}}, "r²SCAN against r²SCAN+rVV10": {"on_each_member's_sign": {"agree": 2, "disagree": 0, "too_close_to_tell": 1}, "on_each_pair's_order": {"agree": 3, "disagree": 0}, "mean_difference": 46.2, "mean_absolute_difference_as_percent_of_the_mean_size": 137.1, "mean_absolute_difference_in_changes_between_members_as_percent_of_their_mean_size": 4.5}, "PBEsol against r²SCAN+rVV10": {"on_each_member's_sign": {"agree": 0, "disagree": 2, "too_close_to_tell": 1}, "on_each_pair's_order": {"agree": 3, "disagree": 0}, "mean_difference": -59.7, "mean_absolute_difference_as_percent_of_the_mean_size": 177.2, "mean_absolute_difference_in_changes_between_members_as_percent_of_their_mean_size": 2.0}, "HSE06 against r²SCAN+rVV10": {"on_each_member's_sign": {"agree": 2, "disagree": 0, "too_close_to_tell": 1}, "on_each_pair's_order": {"agree": 2, "disagree": 0, "too_close_to_tell": 1}, "mean_difference": 19.9, "mean_absolute_difference_as_percent_of_the_mean_size": 59.2, "mean_absolute_difference_in_changes_between_members_as_percent_of_their_mean_size": 9.8}, "LDA against r²SCAN+rVV10": {"on_each_member's_sign": {"agree": 0, "disagree": 2}, "on_each_pair's_order": {"agree": 1, "disagree": 0}, "mean_difference": -86.3, "mean_absolute_difference_as_percent_of_the_mean_size": 171.6, "mean_absolute_difference_in_changes_between_members_as_percent_of_their_mean_size": 136.4}}}, {"quantity": "the wurtzite phase's gap, in eV", "methods_and_checks": ["DFT, from structures that the learned potential PET-MAD proposed. Each semilocal functional has its own relaxations, and any other method is a single point on those of r²SCAN+rVV10. The gap counts a defect's level. The nearest checks against measurements follow. The HSE06 gap, against AlScN, AlBN, AlYN and ZnMgO films: 12% off on 13 values (mark 10%); the changes are 39% off; 7 of 8 go the right way. This missed our marks."], "members": [{"member": "Mg", "note": "The wurtzite phase isn't kept in LDA.", "r²SCAN+rVV10": 2.21, "r²SCAN": 2.22, "PBEsol": 1.89, "HSE06": 3.07}, {"member": "Ca", "r²SCAN+rVV10": 1.92, "r²SCAN": 1.93, "PBEsol": 1.68, "LDA": 1.7, "HSE06": 2.78}, {"member": "Zn", "r²SCAN+rVV10": 2.0, "r²SCAN": 2.01, "PBEsol": 1.75, "LDA": 1.71, "HSE06": 2.89}], "agreement": {"margin": 0.03, "all methods": {"on_each_member's_sign": {"agree": 3, "disagree": 0}, "on_each_pair's_order": {"agree": 2, "disagree": 0, "too_close_to_tell": 1}}, "r²SCAN against r²SCAN+rVV10": {"on_each_member's_sign": {"agree": 3, "disagree": 0}, "on_each_pair's_order": {"agree": 3, "disagree": 0}, "mean_difference": 0.01, "mean_absolute_difference_as_percent_of_the_mean_size": 0.5, "mean_absolute_difference_in_changes_between_members_as_percent_of_their_mean_size": 0.0}, "PBEsol against r²SCAN+rVV10": {"on_each_member's_sign": {"agree": 3, "disagree": 0}, "on_each_pair's_order": {"agree": 3, "disagree": 0}, "mean_difference": -0.27, "mean_absolute_difference_as_percent_of_the_mean_size": 13.2, "mean_absolute_difference_in_changes_between_members_as_percent_of_their_mean_size": 27.6}, "HSE06 against r²SCAN+rVV10": {"on_each_member's_sign": {"agree": 3, "disagree": 0}, "on_each_pair's_order": {"agree": 3, "disagree": 0}, "mean_difference": 0.87, "mean_absolute_difference_as_percent_of_the_mean_size": 42.6, "mean_absolute_difference_in_changes_between_members_as_percent_of_their_mean_size": 10.3}, "LDA against r²SCAN+rVV10": {"on_each_member's_sign": {"agree": 2, "disagree": 0}, "on_each_pair's_order": {"agree": 0, "disagree": 0, "too_close_to_tell": 1}, "mean_difference": -0.255, "mean_absolute_difference_as_percent_of_the_mean_size": 13.0, "mean_absolute_difference_in_changes_between_members_as_percent_of_their_mean_size": 87.5}}}, {"quantity": "the barrier to uniform reversal by the layered hexagonal structure, in meV per formula unit", "methods_and_checks": ["DFT, from structures that the learned potential PET-MAD proposed. Each semilocal functional has its own relaxations, and any other method is a single point on those of r²SCAN+rVV10. A barrier is its top over the starting state, so it leaves out the larger climb from any lower structure on the way. Barriers have no measured values. The nearest checks against measurements follow, for r²SCAN+rVV10. The steepest slope of a uniform reversal's energy against its polarisation, in stress-free cells, against alloy films' coercive fields: 4.0 times as large on 9 values (mark 50%). This missed our marks. In clamped AlScN it's 6 times. Films switch by nuclei and moving walls. That slope's relative changes, against those of coercive fields: the changes are 39% off; 12 of 14 go the right way. This met our marks."], "members": [{"member": "Mg", "note": "The wurtzite phase isn't kept in LDA. Its own record lists a doubt. In PBEsol, the reversed state of the route by the layered hexagonal structure had 1 of its 24 columns turn back.", "r²SCAN+rVV10": 29.0, "r²SCAN": 37.6, "HSE06": 30.0}, {"member": "Ca", "note": "Its own record lists a doubt. In LDA, the reversed state of the route by the layered hexagonal structure flattened into the non-polar layered structure.", "r²SCAN+rVV10": 58.3, "r²SCAN": 67.8, "PBEsol": 32.8, "HSE06": 59.8}, {"member": "Zn", "r²SCAN+rVV10": 46.7, "r²SCAN": 56.4, "PBEsol": 23.1, "LDA": 13.5, "HSE06": 47.5}], "agreement": {"margin": 2.0, "all methods": {"on_each_member's_sign": {"agree": 3, "disagree": 0}, "on_each_pair's_order": {"agree": 3, "disagree": 0}}, "r²SCAN against r²SCAN+rVV10": {"on_each_member's_sign": {"agree": 3, "disagree": 0}, "on_each_pair's_order": {"agree": 3, "disagree": 0}, "mean_difference": 9.27, "mean_absolute_difference_as_percent_of_the_mean_size": 20.7, "mean_absolute_difference_in_changes_between_members_as_percent_of_their_mean_size": 3.8}, "HSE06 against r²SCAN+rVV10": {"on_each_member's_sign": {"agree": 3, "disagree": 0}, "on_each_pair's_order": {"agree": 3, "disagree": 0}, "mean_difference": 1.1, "mean_absolute_difference_as_percent_of_the_mean_size": 2.5, "mean_absolute_difference_in_changes_between_members_as_percent_of_their_mean_size": 2.4}, "PBEsol against r²SCAN+rVV10": {"on_each_member's_sign": {"agree": 2, "disagree": 0}, "on_each_pair's_order": {"agree": 1, "disagree": 0}, "mean_difference": -24.6, "mean_absolute_difference_as_percent_of_the_mean_size": 46.8, "mean_absolute_difference_in_changes_between_members_as_percent_of_their_mean_size": 16.4}}}, {"quantity": "the barrier on the lowest free path found, in meV per formula unit", "methods_and_checks": ["DFT, from structures that the learned potential PET-MAD proposed. Each semilocal functional has its own relaxations, and any other method is a single point on those of r²SCAN+rVV10. A barrier is its top over the starting state, so it leaves out the larger climb from any lower structure on the way. On a free path the rows of atoms needn't reverse in step, so its barrier depends on the cell's size. The main method is r²SCAN+rVV10. The other methods have only the saddle that is highest in the main one. Barriers have no measured values. The nearest checks against measurements follow, for r²SCAN+rVV10. The steepest slope of a uniform reversal's energy against its polarisation, in stress-free cells, against alloy films' coercive fields: 4.0 times as large on 9 values (mark 50%). This missed our marks. In clamped AlScN it's 6 times. Films switch by nuclei and moving walls. That slope's relative changes, against those of coercive fields: the changes are 39% off; 12 of 14 go the right way. This met our marks."], "members": [{"member": "Mg", "note": "The wurtzite phase isn't kept in LDA. Its own record lists a doubt. In r²SCAN and PBEsol no saddle was found near the free path's top, so it has no value there.", "r²SCAN+rVV10": 18.5, "HSE06": 20.0}, {"member": "Ca", "note": "Its own record lists a doubt. In LDA no saddle was found near the free path's top, so it has no value there.", "r²SCAN+rVV10": 47.9, "r²SCAN": 56.2, "PBEsol": 22.3, "HSE06": 49.3}, {"member": "Zn", "note": "Its own record lists a doubt. In PBEsol and LDA no saddle was found near the free path's top, so it has no value there.", "r²SCAN+rVV10": 39.1, "r²SCAN": 48.5, "HSE06": 39.6}], "agreement": {"margin": 2.0, "all methods": {"on_each_member's_sign": {"agree": 3, "disagree": 0}, "on_each_pair's_order": {"agree": 3, "disagree": 0}}, "HSE06 against r²SCAN+rVV10": {"on_each_member's_sign": {"agree": 3, "disagree": 0}, "on_each_pair's_order": {"agree": 3, "disagree": 0}, "mean_difference": 1.13, "mean_absolute_difference_as_percent_of_the_mean_size": 3.2, "mean_absolute_difference_in_changes_between_members_as_percent_of_their_mean_size": 3.4}, "r²SCAN against r²SCAN+rVV10": {"on_each_member's_sign": {"agree": 2, "disagree": 0}, "on_each_pair's_order": {"agree": 1, "disagree": 0}, "mean_difference": 8.85, "mean_absolute_difference_as_percent_of_the_mean_size": 20.3, "mean_absolute_difference_in_changes_between_members_as_percent_of_their_mean_size": 12.5}}}, {"quantity": "the polarisation that reverses by the layered hexagonal structure, in μC/cm²", "methods_and_checks": ["DFT, from structures that the learned potential PET-MAD proposed. Each semilocal functional has its own relaxations, and any other method is a single point on those of r²SCAN+rVV10. The nearest checks against measurements follow, for r²SCAN+rVV10. The polarisation, against the remanent one of AlScN, AlBN, AlYN, AlGdN, GaScN and ZnMgO films: 7% off on 15 values (mark 10%); the changes are 37% off; 6 of 6 go the right way. This met our marks."], "members": [{"member": "Mg", "note": "The wurtzite phase isn't kept in LDA. Its own record lists a doubt. In PBEsol, the reversed state of the route by the layered hexagonal structure had 1 of its 24 columns turn back.", "r²SCAN+rVV10": 96.9, "r²SCAN": 99.9}, {"member": "Ca", "note": "Its own record lists a doubt. In LDA, the reversed state of the route by the layered hexagonal structure flattened into the non-polar layered structure.", "r²SCAN+rVV10": 97.2, "r²SCAN": 99.2, "PBEsol": 91.6}, {"member": "Zn", "r²SCAN+rVV10": 102.2, "r²SCAN": 104.2, "PBEsol": 96.6, "LDA": 88.3}], "agreement": {"margin": 0.3, "all methods": {"on_each_member's_sign": {"agree": 3, "disagree": 0}, "on_each_pair's_order": {"agree": 2, "disagree": 0, "too_close_to_tell": 1}}, "r²SCAN against r²SCAN+rVV10": {"on_each_member's_sign": {"agree": 3, "disagree": 0}, "on_each_pair's_order": {"agree": 2, "disagree": 0, "too_close_to_tell": 1}, "mean_difference": 2.33, "mean_absolute_difference_as_percent_of_the_mean_size": 2.4, "mean_absolute_difference_in_changes_between_members_as_percent_of_their_mean_size": 18.9}, "PBEsol against r²SCAN+rVV10": {"on_each_member's_sign": {"agree": 2, "disagree": 0}, "on_each_pair's_order": {"agree": 1, "disagree": 0}, "mean_difference": -5.6, "mean_absolute_difference_as_percent_of_the_mean_size": 5.6, "mean_absolute_difference_in_changes_between_members_as_percent_of_their_mean_size": 0.0}}}]}